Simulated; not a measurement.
{"formula": "La2Pd4ZnGa3", "space_group": "P-4m2", "property": "optical response and colour of a metal", "method": {"name": "r²SCAN", "program": "dft", "known_error": "In our tests on 21 metals, its reflectance near 633 nm missed the measured one by 4 percentage points in the median, but by 19 to 28 in copper, TiN and AuAl₂, and in an earlier test by 38 in VN."}, "notes": ["The spectrum is that of independent particles, without local fields or spin–orbit coupling. The free electrons' damping isn't calculated, but taken as 0.1 eV. The transitions between bands are smeared by 0.1 eV, and their lifetimes, which would smooth peaks and dips, are left out.", "A reflectance is a flat surface's at normal incidence, and the colour is that of its mirror reflection in daylight. They and ε are means over polarisations. The film is free-standing and has that mean ε, and the sunlight is AM1.5G. The sphere is far smaller than the wavelength, and a value for a range is a mean over photon energy. The dip is the lowest clear local minimum from 390 to 750 nm, and its place is only rough.", "r²SCAN misplaces the f levels of La, so the transitions from or to them are unreliable.", "The lowest plasmon is taken as the first energy at which ε₁ rises through zero with an ε₂ under 2, or under 5 if that zero is sharp. The strongest peak of energy loss can lie far higher. Over 8 eV ε₁ often grazes zero, so the plasmon can be many eV wide, and another zero could have counted. Its energy hasn't been tested against measurement."], "values": {"unscreened_plasma_energy_of_free_electrons_eV": 4.2, "least_unscreened_plasma_energy_over_polarisations_eV": 3.03, "polarisation_of_plasmon_and_onset": "across c", "lowest_plasmon_eV": 12.04, "interband_onset_eV": null, "reflectance_percent": {"450 nm": 43, "550 nm": 57, "633 nm": 61, "650 nm": 61}, "permittivity_at_633_nm": {"ε1": -7.2, "ε2": 14}, "dip_in_reflectance": {"wavelength_nm": 420, "reflectance_percent": 37}, "interband_ε2": {"0.5 eV": 92, "0.75 eV": 52, "1 eV": 33, "1.25 eV": 24, "1.5 eV": 16, "2 eV": 13, "3 eV": 8.0, "5 eV": 5.9}, "plasmonic_quality_−ε1/ε2_at_633_nm": 0.52, "colour_CIELAB": {"L*": 80, "a*": -2, "b*": 13, "C*": 14}, "sunlight_absorbed_by_an_opaque_piece_percent": 35, "daylight_through_a_10_nm_film_percent": 36, "width_of_hyperbolic_range_eV": 0.0, "absorption_of_a_small_sphere_in_water_um2_per_um3": {"400 to 700 nm": 27, "700 to 1350 nm": 5.4}, "mean_interband_ε2_from_800_to_2500_nm": 39}, "structure": {"cell": {"a": 4.417, "c": 10.021}, "sites": [["La", "2g", 0, 0.5, 0.2491], ["Pd", "1a", 0, 0, 0], ["Pd", "1b", 0.5, 0.5, 0], ["Pd", "2g", 0, 0.5, 0.6275], ["Zn", "1c", 0.5, 0.5, 0.5], ["Ga", "1d", 0, 0, 0.5], ["Ga", "2g", 0, 0.5, 0.877]], "relaxed_in": "r²SCAN", "starting_structure": "a calculated one from the Alexandria database"}, "ground_state": {"method": "r²SCAN", "program": "dft", "energy_above_hull_meV_per_atom": 0, "magnetic_order": "none"}, "notes_on_the_results": {"notes": ["The free electrons' plasma energy is 4.20 eV (4.7 across c and 3.0 along c). The plasmon is given for light polarised across c, where the crystal conducts best. That polarisation's ε₁ first rises through zero at 6.77 eV, but with an ε₂ of 3.8 that is too damped to count as a plasmon. With such a loss a zero counts only if its width is under a fifth of its energy, and this one's width is 3.50 eV. The lowest zero that is sharp, or has little loss, is the plasmon at 12.04 eV.", "Up to 8 eV, the mean ε₂ of the transitions between bands has a local peak of 8.9 at 3.2 eV. For light polarised across c, the ε₂ of the transitions between bands is already over 1 at 0.3 eV, the lowest energy that is looked at, so no onset is given. A clear window, in which it stays under 1 just above the plasmon, is looked for only where the plasmon lies under 5 eV.", "At 633 nm, depending on the polarisation, it reflects 60% across c and 65% along c, a contrast of 5 points.", "Between 0.5 and 5 eV, a small sphere of it in water absorbs with its most prominent peak at 2.76 eV, where its cross-section for each volume is 40 μm² per μm³ and ε is −2.6 + 6.9i for the polarisation that absorbs most. By 5 eV that cross-section has risen further, to 78. The sphere's plasmon needs ε₁ near −3.5 and a small ε₂.", "From 6.78 eV to 7.58 eV, ε₁ is negative for one polarisation and positive for another, and that is the widest of several such stretches. But to count as hyperbolic it has to be larger in size than ε₂ in both, and no such range is 0.05 eV wide. Within that stretch it comes nearest at 7.29 eV, where ε is 0.69 + 4.5i across c and −0.56 + 3.7i along c."]}, "run_times": {"this_property": ["r²SCAN single point with independent-particle optics (10 atoms, 294 k-points, 147-point k-mesh for the optics, 178 bands, k·p interpolation between the k-points): 1.9 min on 4 vCPUs (AMD EPYC)."]}}